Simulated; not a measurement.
{"formula": "Sr2TeO5", "space_group": "Cmcm", "property": "band gap", "method": {"name": "HSE06, without phonons or spin–orbit coupling, but for the values that name the coupling", "program": "dft", "known_error": "In our tests on 150 semiconductors to which it gave 1 to 4 eV, HSE06 missed the measured gap by 0.3 eV on average, and was up to about 1 eV too narrow in ionic ones."}, "notes": ["HSE06's band edges were sought on its k-mesh, at points where the ground state's bands lie at or near their edges, and where its own levels pointed to a narrower gap. So a place that symmetry doesn't fix is usually taken from those bands, and is only rough.", "The change that spin–orbit coupling makes to the gap is from HSE06 made self-consistent with it.", "Coordinates of k are in the reciprocal axes of the conventional cell."], "values": {"band_gap_eV": 3.95, "gap_type": "indirect", "valence_top_at": "near k = (0.5, 0, 0)", "conduction_bottom_at": "Γ", "least_direct_gap_eV": 4.04, "least_direct_gap_at": "Γ", "band_gap_with_spin_orbit_eV": 3.96, "least_direct_gap_with_spin_orbit_eV": 4.05}, "structure": {"cell": {"a": 4.074, "b": 12.224, "c": 10.902}, "sites": [["Sr", "8f", 0, 0.1398, 0.0753], ["Te", "4c", 0, 0.841, 0.25], ["O", "4c", 0, 0.3123, 0.25], ["O", "8f", 0, 0.0513, 0.627], ["O", "8f", 0, 0.2674, 0.6211]], "relaxed_in": "r²SCAN", "starting_structure": "a calculated one from the Alexandria database"}, "ground_state": {"method": "r²SCAN", "program": "dft", "energy_above_hull_meV_per_atom": 120, "band_gap_eV": 2.84, "band_gap_with_spin_orbit_eV": 2.84, "magnetic_order": "none"}, "run_times": {"this_property": ["HSE06 single point with band energies, 2 runs (16 atoms, bands at 1 k-point): 8 s (12 k-points) and 18 s (48 k-points) on 16 vCPUs (AMD EPYC).", "HSE06+SOC single point with band energies (16 atoms, 12 k-points, bands at 1 k-point): 48 s on 16 vCPUs (AMD EPYC).", "Together these used 20 vCPU-minutes."]}}